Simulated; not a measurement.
{"formula": "LaCoIn2", "space_group": "Cmcm", "property": "Bader charges", "method": {"name": "r²SCAN, with Bader's analysis of the density", "program": "our DFT code", "known_error": "In our tests on over 100 crystals, our DFT code's and VASP's mean charges of an element differed by 0.01 e in the median, and by about 0.3 e at most, in perchlorates, where our DFT code's match a calculation with all the electrons."}, "notes": ["A Bader charge is not an oxidation state: in a salt it's usually smaller, and in an alloy it also counts how the atoms share the space.", "Our own script averages the atoms' charges, and gives any maximum of the density on a bond between two like atoms of a non-metal or metalloid to those atoms.", "Electrons between the atoms, as in an electride, count as an atom's unless the density has a maximum there.", "The remaining notes are on the crystal's structure and ground state.", "r²SCAN puts the magnetic metals Cr, Fe and Co too low in energy beside many of their compounds, so one that has been made can seem unstable, most of all where that element is among its competing phases."], "structure": {"cell": {"a": 4.609, "b": 9.878, "c": 7.729}, "sites": [["La", "4c", 0, 0.0444, 0.25], ["Co", "4c", 0, 0.8162, 0.25], ["In", "8f", 0, 0.3434, 0.0473]], "relaxed_in": "r²SCAN", "starting_structure": "a calculated one from the Alexandria database"}, "values": {"mean_charges_e": {"La": 1.14, "Co": -0.68, "In": -0.23}, "mean_basin_volumes_Å3": {"La": 23.2, "Co": 17.1, "In": 23.8}}, "ground_state": {"method": "r²SCAN", "program": "our DFT code", "energy_above_hull_meV_per_atom": 152, "magnetic_order": "none"}, "run_times": {"this_property": ["Our DFT code, r²SCAN single point with Bader charges (8 atoms, 540 k-points): 47 s on 4 vCPUs (AMD EPYC)."]}}